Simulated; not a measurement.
{"series": "GaN with 6 X on cation sites and 6 Ti on cation sites, in a cell of 48 formula units, stress-free", "what_changes": "the element X", "about": "These values are gathered from the members' own records, and the series may have further members that aren't given here. A pair of members is compared in the methods that have both. The methods disagree on it if two put it in opposite orders, each by more than any stated margin, and it's otherwise too close to tell if one is within that margin. Signs are counted likewise. A percentage is null where the mean size is within the margin. Agreement between methods doesn't show that they're right.", "quantities": [{"quantity": "the rock salt phase's energy over the wurtzite phase's, in meV per formula unit", "methods_and_checks": ["DFT, from structures that the learned potential PET-MAD proposed. Each semilocal functional has its own relaxations, and any other method is a single point on those of r²SCAN+rVV10. Rock salt's cations are always quasi-random. The nearest checks against measurements follow, for r²SCAN+rVV10. The dopant's share past which rock salt is lower than wurtzite, against where it first appears in films: 33% off on 4 values (mark 25%). This missed our marks. It's 49% against 35 to 40% in AlScN, 37% against 58% in ZnMgO, and 19% against 30% in AlCrN."], "members": [{"member": "Mg", "r²SCAN+rVV10": 529.8, "r²SCAN": 584.4, "PBEsol": 502.5, "LDA": 502.0, "HSE06": 592.7}, {"member": "Ca", "note": "Its own record lists a doubt. In r²SCAN, the rock salt phase distorted past our own limit of 0.40 Å rms.", "r²SCAN+rVV10": 504.9, "PBEsol": 470.8, "LDA": 473.4, "HSE06": 562.0}, {"member": "Zn", "r²SCAN+rVV10": 633.8, "r²SCAN": 689.4, "PBEsol": 610.0, "LDA": 617.3, "HSE06": 697.4}, {"member": "Be", "r²SCAN+rVV10": 672.6, "r²SCAN": 716.4, "PBEsol": 637.9, "LDA": 646.1, "HSE06": 720.5}, {"member": "Sr", "note": "No value, as the rock salt phase distorted past our own limit of 0.40 Å rms."}], "agreement": {"margin": 2.0, "all methods": {"on_each_member's_sign": {"agree": 4, "disagree": 0}, "on_each_pair's_order": {"agree": 6, "disagree": 0}}, "PBEsol against r²SCAN+rVV10": {"on_each_member's_sign": {"agree": 4, "disagree": 0}, "on_each_pair's_order": {"agree": 6, "disagree": 0}, "mean_difference": -30.0, "mean_absolute_difference_as_percent_of_the_mean_size": 5.1, "mean_absolute_difference_in_changes_between_members_as_percent_of_their_mean_size": 6.5}, "LDA against r²SCAN+rVV10": {"on_each_member's_sign": {"agree": 4, "disagree": 0}, "on_each_pair's_order": {"agree": 6, "disagree": 0}, "mean_difference": -25.6, "mean_absolute_difference_as_percent_of_the_mean_size": 4.4, "mean_absolute_difference_in_changes_between_members_as_percent_of_their_mean_size": 7.6}, "HSE06 against r²SCAN+rVV10": {"on_each_member's_sign": {"agree": 4, "disagree": 0}, "on_each_pair's_order": {"agree": 6, "disagree": 0}, "mean_difference": 57.9, "mean_absolute_difference_as_percent_of_the_mean_size": 9.9, "mean_absolute_difference_in_changes_between_members_as_percent_of_their_mean_size": 8.7}, "r²SCAN against r²SCAN+rVV10": {"on_each_member's_sign": {"agree": 3, "disagree": 0}, "on_each_pair's_order": {"agree": 3, "disagree": 0}, "mean_difference": 51.3, "mean_absolute_difference_as_percent_of_the_mean_size": 8.4, "mean_absolute_difference_in_changes_between_members_as_percent_of_their_mean_size": 8.3}}}, {"quantity": "the wurtzite phase's gap, in eV", "methods_and_checks": ["DFT, from structures that the learned potential PET-MAD proposed. Each semilocal functional has its own relaxations, and any other method is a single point on those of r²SCAN+rVV10. The gap counts a defect's level. The nearest checks against measurements follow. The HSE06 gap, against AlScN, AlBN, AlYN and ZnMgO films: 12% off on 13 values (mark 10%); the changes are 39% off; 7 of 8 go the right way. This missed our marks."], "members": [{"member": "Mg", "r²SCAN+rVV10": 1.81, "r²SCAN": 1.82, "PBEsol": 1.53, "LDA": 1.48, "HSE06": 2.69}, {"member": "Ca", "r²SCAN+rVV10": 1.64, "r²SCAN": 1.64, "PBEsol": 1.4, "LDA": 1.37, "HSE06": 2.53}, {"member": "Zn", "r²SCAN+rVV10": 1.49, "r²SCAN": 1.51, "PBEsol": 1.24, "LDA": 1.18, "HSE06": 2.39}, {"member": "Be", "r²SCAN+rVV10": 1.87, "r²SCAN": 1.88, "PBEsol": 1.59, "LDA": 1.54, "HSE06": 2.71}, {"member": "Sr", "r²SCAN+rVV10": 1.39, "r²SCAN": 1.4, "PBEsol": 1.11, "LDA": 1.14, "HSE06": 2.27}], "agreement": {"margin": 0.03, "all methods": {"on_each_member's_sign": {"agree": 5, "disagree": 0}, "on_each_pair's_order": {"agree": 9, "disagree": 0, "too_close_to_tell": 1}}, "r²SCAN against r²SCAN+rVV10": {"on_each_member's_sign": {"agree": 5, "disagree": 0}, "on_each_pair's_order": {"agree": 10, "disagree": 0}, "mean_difference": 0.01, "mean_absolute_difference_as_percent_of_the_mean_size": 0.6, "mean_absolute_difference_in_changes_between_members_as_percent_of_their_mean_size": 3.1}, "PBEsol against r²SCAN+rVV10": {"on_each_member's_sign": {"agree": 5, "disagree": 0}, "on_each_pair's_order": {"agree": 10, "disagree": 0}, "mean_difference": -0.266, "mean_absolute_difference_as_percent_of_the_mean_size": 16.2, "mean_absolute_difference_in_changes_between_members_as_percent_of_their_mean_size": 8.6}, "LDA against r²SCAN+rVV10": {"on_each_member's_sign": {"agree": 5, "disagree": 0}, "on_each_pair's_order": {"agree": 10, "disagree": 0}, "mean_difference": -0.298, "mean_absolute_difference_as_percent_of_the_mean_size": 18.2, "mean_absolute_difference_in_changes_between_members_as_percent_of_their_mean_size": 17.2}, "HSE06 against r²SCAN+rVV10": {"on_each_member's_sign": {"agree": 5, "disagree": 0}, "on_each_pair's_order": {"agree": 9, "disagree": 0, "too_close_to_tell": 1}, "mean_difference": 0.878, "mean_absolute_difference_as_percent_of_the_mean_size": 53.5, "mean_absolute_difference_in_changes_between_members_as_percent_of_their_mean_size": 10.2}}}, {"quantity": "the barrier to uniform reversal by the layered hexagonal structure, in meV per formula unit", "methods_and_checks": ["DFT, from structures that the learned potential PET-MAD proposed. Each semilocal functional has its own relaxations, and any other method is a single point on those of r²SCAN+rVV10. A barrier is its top over the starting state, so it leaves out the larger climb from any lower structure on the way. Barriers have no measured values. The nearest checks against measurements follow, for r²SCAN+rVV10. The steepest slope of a uniform reversal's energy against its polarisation, in stress-free cells, against alloy films' coercive fields: 4.0 times as large on 9 values (mark 50%). This missed our marks. In clamped AlScN it's 6 times. Films switch by nuclei and moving walls. That slope's relative changes, against those of coercive fields: the changes are 39% off; 12 of 14 go the right way. This met our marks."], "members": [{"member": "Mg", "r²SCAN+rVV10": 292.2, "r²SCAN": 302.2, "PBEsol": 274.2, "LDA": 279.7, "HSE06": 300.7}, {"member": "Ca", "r²SCAN+rVV10": 299.9, "r²SCAN": 310.0, "PBEsol": 277.2, "LDA": 281.2, "HSE06": 311.1}, {"member": "Zn", "r²SCAN+rVV10": 330.7, "r²SCAN": 338.9, "PBEsol": 311.5, "LDA": 321.2, "HSE06": 335.9}, {"member": "Be", "r²SCAN+rVV10": 338.3, "r²SCAN": 343.0, "PBEsol": 317.5, "LDA": 328.1, "HSE06": 339.3}, {"member": "Sr", "r²SCAN+rVV10": 351.8, "r²SCAN": 359.0, "PBEsol": 325.0, "LDA": 333.8, "HSE06": 359.0}], "agreement": {"margin": 2.0, "all methods": {"on_each_member's_sign": {"agree": 5, "disagree": 0}, "on_each_pair's_order": {"agree": 9, "disagree": 0, "too_close_to_tell": 1}}, "r²SCAN against r²SCAN+rVV10": {"on_each_member's_sign": {"agree": 5, "disagree": 0}, "on_each_pair's_order": {"agree": 10, "disagree": 0}, "mean_difference": 8.04, "mean_absolute_difference_as_percent_of_the_mean_size": 2.5, "mean_absolute_difference_in_changes_between_members_as_percent_of_their_mean_size": 8.6}, "PBEsol against r²SCAN+rVV10": {"on_each_member's_sign": {"agree": 5, "disagree": 0}, "on_each_pair's_order": {"agree": 10, "disagree": 0}, "mean_difference": -21.5, "mean_absolute_difference_as_percent_of_the_mean_size": 6.7, "mean_absolute_difference_in_changes_between_members_as_percent_of_their_mean_size": 13.4}, "LDA against r²SCAN+rVV10": {"on_each_member's_sign": {"agree": 5, "disagree": 0}, "on_each_pair's_order": {"agree": 9, "disagree": 0, "too_close_to_tell": 1}, "mean_difference": -13.8, "mean_absolute_difference_as_percent_of_the_mean_size": 4.3, "mean_absolute_difference_in_changes_between_members_as_percent_of_their_mean_size": 16.6}, "HSE06 against r²SCAN+rVV10": {"on_each_member's_sign": {"agree": 5, "disagree": 0}, "on_each_pair's_order": {"agree": 10, "disagree": 0}, "mean_difference": 6.62, "mean_absolute_difference_as_percent_of_the_mean_size": 2.1, "mean_absolute_difference_in_changes_between_members_as_percent_of_their_mean_size": 15.0}}}, {"quantity": "the barrier on the lowest free path found, in meV per formula unit", "methods_and_checks": ["DFT, from structures that the learned potential PET-MAD proposed. Each semilocal functional has its own relaxations, and any other method is a single point on those of r²SCAN+rVV10. A barrier is its top over the starting state, so it leaves out the larger climb from any lower structure on the way. On a free path the rows of atoms needn't reverse in step, so its barrier depends on the cell's size. The main method is r²SCAN+rVV10. The other methods have only the saddle that is highest in the main one. Barriers have no measured values. The nearest checks against measurements follow, for r²SCAN+rVV10. The steepest slope of a uniform reversal's energy against its polarisation, in stress-free cells, against alloy films' coercive fields: 4.0 times as large on 9 values (mark 50%). This missed our marks. In clamped AlScN it's 6 times. Films switch by nuclei and moving walls. That slope's relative changes, against those of coercive fields: the changes are 39% off; 12 of 14 go the right way. This met our marks."], "members": [{"member": "Mg", "r²SCAN+rVV10": 86.8, "r²SCAN": 81.7, "PBEsol": 80.2, "LDA": 85.8, "HSE06": 78.4}, {"member": "Ca", "r²SCAN+rVV10": 79.2, "r²SCAN": 75.4, "PBEsol": 74.0, "LDA": 78.1, "HSE06": 73.8}, {"member": "Zn", "r²SCAN+rVV10": 97.5, "r²SCAN": 92.1, "PBEsol": 91.1, "LDA": 97.3, "HSE06": 88.5}, {"member": "Be", "r²SCAN+rVV10": 92.0, "r²SCAN": 86.5, "PBEsol": 86.4, "LDA": 92.4, "HSE06": 83.2}, {"member": "Sr", "r²SCAN+rVV10": 80.0, "r²SCAN": 77.4, "PBEsol": 74.8, "LDA": 78.4, "HSE06": 76.4}], "agreement": {"margin": 2.0, "all methods": {"on_each_member's_sign": {"agree": 5, "disagree": 0}, "on_each_pair's_order": {"agree": 8, "disagree": 0, "too_close_to_tell": 2}}, "r²SCAN against r²SCAN+rVV10": {"on_each_member's_sign": {"agree": 5, "disagree": 0}, "on_each_pair's_order": {"agree": 9, "disagree": 0, "too_close_to_tell": 1}, "mean_difference": -4.48, "mean_absolute_difference_as_percent_of_the_mean_size": 5.1, "mean_absolute_difference_in_changes_between_members_as_percent_of_their_mean_size": 15.2}, "PBEsol against r²SCAN+rVV10": {"on_each_member's_sign": {"agree": 5, "disagree": 0}, "on_each_pair's_order": {"agree": 9, "disagree": 0, "too_close_to_tell": 1}, "mean_difference": -5.8, "mean_absolute_difference_as_percent_of_the_mean_size": 6.7, "mean_absolute_difference_in_changes_between_members_as_percent_of_their_mean_size": 8.2}, "LDA against r²SCAN+rVV10": {"on_each_member's_sign": {"agree": 5, "disagree": 0}, "on_each_pair's_order": {"agree": 9, "disagree": 0, "too_close_to_tell": 1}, "mean_difference": -0.7, "mean_absolute_difference_as_percent_of_the_mean_size": 1.0, "mean_absolute_difference_in_changes_between_members_as_percent_of_their_mean_size": 10.1}, "HSE06 against r²SCAN+rVV10": {"on_each_member's_sign": {"agree": 5, "disagree": 0}, "on_each_pair's_order": {"agree": 8, "disagree": 0, "too_close_to_tell": 2}, "mean_difference": -7.04, "mean_absolute_difference_as_percent_of_the_mean_size": 8.1, "mean_absolute_difference_in_changes_between_members_as_percent_of_their_mean_size": 29.2}}}, {"quantity": "the polarisation that reverses by the layered hexagonal structure, in μC/cm²", "methods_and_checks": ["DFT, from structures that the learned potential PET-MAD proposed. Each semilocal functional has its own relaxations, and any other method is a single point on those of r²SCAN+rVV10. The nearest checks against measurements follow, for r²SCAN+rVV10. The polarisation, against the remanent one of AlScN, AlBN, AlYN, AlGdN, GaScN and ZnMgO films: 7% off on 15 values (mark 10%); the changes are 37% off; 6 of 6 go the right way. This met our marks."], "members": [{"member": "Mg", "r²SCAN+rVV10": 129.0, "r²SCAN": 128.6, "PBEsol": 128.7, "LDA": 131.2}, {"member": "Ca", "r²SCAN+rVV10": 124.2, "r²SCAN": 123.8, "PBEsol": 124.1, "LDA": 126.4}, {"member": "Zn", "r²SCAN+rVV10": 130.9, "r²SCAN": 130.3, "PBEsol": 130.7, "LDA": 133.3}, {"member": "Be", "r²SCAN+rVV10": 134.0, "r²SCAN": 133.6, "PBEsol": 133.9, "LDA": 136.4}, {"member": "Sr", "r²SCAN+rVV10": 123.3, "r²SCAN": 122.8, "PBEsol": 123.1, "LDA": 125.4}], "agreement": {"margin": 0.3, "all methods": {"on_each_member's_sign": {"agree": 5, "disagree": 0}, "on_each_pair's_order": {"agree": 10, "disagree": 0}}, "r²SCAN against r²SCAN+rVV10": {"on_each_member's_sign": {"agree": 5, "disagree": 0}, "on_each_pair's_order": {"agree": 10, "disagree": 0}, "mean_difference": -0.46, "mean_absolute_difference_as_percent_of_the_mean_size": 0.4, "mean_absolute_difference_in_changes_between_members_as_percent_of_their_mean_size": 1.8}, "PBEsol against r²SCAN+rVV10": {"on_each_member's_sign": {"agree": 5, "disagree": 0}, "on_each_pair's_order": {"agree": 10, "disagree": 0}, "mean_difference": -0.18, "mean_absolute_difference_as_percent_of_the_mean_size": 0.1, "mean_absolute_difference_in_changes_between_members_as_percent_of_their_mean_size": 1.8}, "LDA against r²SCAN+rVV10": {"on_each_member's_sign": {"agree": 5, "disagree": 0}, "on_each_pair's_order": {"agree": 10, "disagree": 0}, "mean_difference": 2.26, "mean_absolute_difference_as_percent_of_the_mean_size": 1.8, "mean_absolute_difference_in_changes_between_members_as_percent_of_their_mean_size": 2.8}}}]}